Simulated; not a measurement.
{"formula": "Y4C2SbS", "space_group": "P-6m2", "property": "orbital make-up of the electronic states", "method": {"name": "r²SCAN, with Löwdin's projections of the states", "program": "our DFT code", "known_error": "In our tests on 61 crystals, our DFT code and VASP agreed within 0.05 eV on a centre and 1 point on a share nine times in ten, but another choice of orbitals often changes a share by 10 to 60% of itself, and typically moves a centre by 0.1 eV, or by 0.3 for an early metal's d and 0.7 for a metal's p."}, "notes": ["Our DFT code projects the states on free atoms' orbitals, made orthogonal by Löwdin's method, and our own script averages over energy, so counts and shares are approximate.", "A shell's centre is the mean energy of the middle 80% of its filled states, over all its element's atoms, and its marks are the means around their 10% and 90% points. Its count includes its share of the bonds, so a formally empty shell has one too.", "Energies are from the Fermi level, and states are counted down to −17 eV. A shell may have gaps between its marks, so its centre is a mean and needn't be a level. Weight in a distant band can pull a mark far out, and the centre too.", "Densities of states are of both spins, and are converged to about 5%, except beside narrow peaks and in dips. Those at the Fermi level are averaged over about 0.1 eV, so beside a steep edge they take in its tail.", "The rest of the states lies in shells that aren't named, such as most elements' outer s, or in no orbital, as between the atoms. Most metals' empty p shells aren't projected on, so their neighbours' counts and shares take in part of that weight.", "The d shell of Y is wide enough to take in part of the neighbours' states, so its weight in the filled states and at the Fermi level can be too high.", "These states are calculated without spin–orbit coupling, which would split Sb 5p."], "structure": {"cell": {"a": 3.7, "c": 13.945}, "sites": [["Y", "2g", 0, 0, 0.3654], ["Y", "2h", "1/3", "2/3", 0.174], ["C", "2i", "2/3", "1/3", 0.268], ["Sb", "1a", 0, 0, 0], ["S", "1d", "1/3", "2/3", 0.5]], "relaxed_in": "r²SCAN", "starting_structure": "a calculated one from the Open Quantum Materials Database"}, "values": {"filled_shells": {"Y 4d": {"electrons_per_atom": 1.9, "centre_eV": null, "lower_mark_eV": null, "upper_mark_eV": -1.1}, "C 2p": {"electrons_per_atom": 3.4, "centre_eV": -1.55, "lower_mark_eV": -2.5, "upper_mark_eV": -1.1}, "Sb 5s": {"electrons_per_atom": 1.6, "centre_eV": -9.2, "lower_mark_eV": -10.3, "upper_mark_eV": -6.8}, "Sb 5p": {"electrons_per_atom": 3.6, "centre_eV": -2.45, "lower_mark_eV": -4.0, "upper_mark_eV": -0.8}, "S 3p": {"electrons_per_atom": 4.8, "centre_eV": -3.99, "lower_mark_eV": -5.0, "upper_mark_eV": -2.5}}, "states_at_the_fermi_level_per_eV_per_atom": 0.15, "mean_states_per_eV_per_atom_in_ranges_from_the_fermi_level": {"−1.5 to 0 eV": 0.66, "−0.3 to 0 eV": 0.15, "0 to 0.3 eV": 0.15, "0 to 1.5 eV": 0.35}, "shares_at_the_fermi_level_percent": {"Y 4d": 60, "Sb 5p": 33, "C 2p": 2, "Sb 5s": 1, "the rest": 3}, "states_at_the_fermi_level_per_eV_per_atom_of_its_element": {"Y 4d": 0.18, "C 2p": 0.013, "Sb 5s": 0.01, "Sb 5p": 0.41, "S 3p": 0.005}}, "ground_state": {"method": "r²SCAN", "program": "our DFT code", "energy_above_hull_meV_per_atom": 75, "magnetic_order": "none"}, "notes_on_the_results": {"notes": ["Part of Y 4d lies far down, among the s bands, which pull its lower mark down to −9.1 eV, and can pull its centre too, which comes out at −2.87 eV, so neither is given as a value.", "Within 1.5 eV of the Fermi level the density of states, per eV and atom and averaged over about 0.1 eV, is highest (2.10) at −1.30 eV. It stays above half of that from −1.58 to −1.07 eV, which reaches beyond those 1.5 eV. Within 1.5 eV of the Fermi level it is lowest (0.096) at −0.65 eV."]}, "run_times": {"this_property": ["Our DFT code, r²SCAN single point with density of states (8 atoms, 363 k-points, 2,000-point k-mesh for the density of states): 41 s on 4 vCPUs (AMD EPYC)."]}}